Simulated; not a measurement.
{"formula": "NaLiCd2Cl6", "space_group": "R3", "property": "refractive index and optical absorption", "method": {"name": "r²SCAN by independent particles, moved to HSE06's gap, without excitons, local fields, phonons or spin–orbit coupling", "program": "dft", "known_error": "In our tests on 54 crystals with direct gaps over 1.2 eV, it missed the refractive index measured below the gap by 3% on average, while Abbe numbers were about a quarter too high, and absorption near the edge was often only half the measured."}, "notes": ["The onsets rest on HSE06's gap, which is too narrow in such halides, and leave out excitons, which lower a real edge and so take back part of that error. In our tests on five, that gap lay from 1.5 eV under the measured edge of absorption to 0.3 above it.", "The remaining notes are on the crystal's structure and ground state.", "The gap of a halide in r²SCAN is typically 25 to 35% too narrow, by our tests."], "structure": {"cell": {"a": 6.655, "c": 18.063}, "sites": [["Na", "3a", 0, 0, 0], ["Li", "3a", 0, 0, 0.494], ["Cd", "3a", 0, 0, 0.2983], ["Cd", "3a", 0, 0, 0.8027], ["Cl", "9b", 0.016, 0.3474, 0.5626], ["Cl", "9b", 0.0162, 0.7078, 0.3997]], "relaxed_in": "r²SCAN", "starting_structure": "a calculated one from the Alexandria database"}, "values": {"refractive_index_at_long_wavelengths": 1.78, "electronic_permittivity": 3.17, "refractive_index_at_589_nm": 1.81, "birefringence_at_long_wavelengths": 0.005, "birefringence_at_589_nm": 0.005, "abbe_number": 34, "onset_of_direct_absorption_at_1_per_μm_eV": 4.67, "onset_above_band_gap_eV": 0.19, "onset_of_direct_absorption_at_10_per_μm_eV": 5.3, "direct_absorption_at_589_nm_per_μm": 0, "efficiency_of_an_ideal_solar_cell_0.5_μm_thick_by_direct_absorption_percent": 0.0}, "ground_state": {"method": "r²SCAN", "program": "dft", "energy_above_hull_meV_per_atom": 22, "magnetic_order": "none"}, "notes_on_the_results": {"notes": ["Every transition is moved up by 0.71 eV, which makes the least direct gap 4.49 eV, as in HSE06. That is also its band gap, to within 0.02 eV.", "The transition across r²SCAN's least direct gap, at Γ, is weak: its Kane energy 2|p|²/m is 0.21 eV, as a mean over polarisations (0.32 across c and 0.00 along c). That is summed over the 2 transitions within about 0.03 eV of the lowest. The first transition at that point whose mean Kane energy is 1 eV or more lies 0.18 eV higher.", "The polarisations' onsets lie close together: their spread, from where one reaches 1 per μm to where all do, is 0.05 eV.", "Up to 11 eV, the mean ε₂, smoothed by 0.1 eV, has peaks of 2.3 at 6.6 eV and 4.3 at 9.0 eV."]}, "run_times": {"this_property": ["HSE06 single point with band energies (10 atoms, 25 k-points, bands at 4 k-points): 44 s on 16 vCPUs (Intel Xeon).", "r²SCAN single point with independent-particle optics (10 atoms, 98 k-points, 91 bands, k·p interpolation between the k-points): 52 s on 4 vCPUs (Intel Xeon).", "r²SCAN single point with independent-particle optics (10 atoms, 98 k-points, 1 k-point for the optics, 23 empty bands): 16 s on 4 vCPUs (Intel Xeon).", "Together these used 16 vCPU-minutes."]}}